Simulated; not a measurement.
{"formula": "Cd2Re2O7", "space_group": "I-4m2", "property": "relaxed structure and ground state", "method": {"name": "RPBE", "program": "dft", "in_general": "The crystal is relaxed with density functional theory in a plane-wave PAW code, using RPBE, a GGA functional, with spin. DFT starts from a learned potential's guess (PET-MAD or PET-OMat) where that lies near the starting structure, and from the starting structure too where the guess goes far. A few collinear magnetic orders are tried wherever a moment survives, and the relaxation keeps the starting symmetry unless such an order lowers it. All this is at 0 K, for perfectly ordered crystals, without zero-point energy, spin–orbit coupling, a Hubbard U or long-range dispersion forces.", "caveats": ["The ground state's runs didn't search the filling of the open d or f shell, so a state of lower energy, perhaps with a gap, may have been missed."]}, "structure": {"cell": {"a": 7.379, "c": 10.454}, "sites": [["Cd", "8i", 0.2355, 0, 0.8596], ["Re", "8i", 0.2521, 0, 0.3772], ["O", "2a", 0, 0, 0], ["O", "2c", 0, 0.5, 0.25], ["O", "4e", 0, 0, 0.2972], ["O", "4f", 0, 0.5, 0.5803], ["O", "8g", 0.3214, 0.3214, 0], ["O", "8h", 0.3025, 0.8025, 0.25]], "relaxed_in": "RPBE", "starting_structure": "a measured one from the Crystallography Open Database", "before_relaxation": {"space_group": "Fd-3m", "origin_choice": 2, "cell": {"a": 10.219}, "sites": [["Cd", "16c", 0, 0, 0], ["Re", "16d", 0.5, 0.5, 0.5], ["O", "8a", 0.125, 0.125, 0.125], ["O", "48f", 0.4411, 0.125, 0.125]]}}, "values": {"volume_Å3_per_atom": 12.94, "density_g_per_cm3": 8.27, "formation_energy_eV_per_atom": -1.208, "band_gap_eV": 0.0, "magnetic_order": "antiferromagnetic", "net_spin_moment_μB_per_formula_unit": 0.0, "largest_atomic_spin_moment_μB": 0.06}, "measured": ["Measured at an unlisted temperature, in space group Fd-3m: a = 10.219 Å (Donohue et al., Inorganic Chemistry 4, 1152, 1965; COD 4344503). The relaxed volume is 6.7% larger. The relaxed crystal is less symmetric than the measured one: its cell's shape differs by strains of up to 0.1%, and its atoms are displaced by up to 0.19 Å."], "notes_on_the_results": {"notes": ["Relaxed Cd₂Re₂O₇: space group I-4m2, 22 atoms in the primitive cell, 12.94 Å³ per atom, 8.27 g/cm³", "The crystal began in space group Fd-3m with 22 atoms in the primitive cell, and lost some of that symmetry.", "Neighbours: Cd has 7 O (5 at 2.26 to 2.52 and 2 at 2.86 Å) [1 more O at 3.02 Å]. Re has 6 O at 1.88 to 2.04 Å [ReO₆ octahedron, angles 84 to 97°]. O1 and O2 have 4 Cd at 2.26 to 2.27 Å. O3 and O6 have 2 Re at 2.01 to 2.04 Å (132 to 135° apart) and 2 Cd at 2.39 to 2.52 Å. O4 has 2 Re at 1.88 Å (153° apart). O5 has 2 Re at 1.92 Å (147° apart) and 2 Cd at 2.86 Å. The shortest Cd–Cd distance is 3.48 Å, Cd–Re 3.55 Å and Re–Re 3.66 Å.", "Formation energy: −1.208 eV per atom, from hcp Cd (space group P6_3/mmc), hcp Re (space group P6_3/mmc) and O₂ molecules.", "Magnetism: antiferromagnetic, with no net moment. Spins are parallel out to 3.66 Å, and opposed in all of the Re–Re pairs at 3.68 Å and in none at 3.71 Å. The spins form (001) layers 2.7 Å apart, two up and two down. In the usual cubic axes of the undistorted crystal, they are (100) layers. The pairs that O bridges at over 140° are Re–O–Re at 3.66 Å (153°), all parallel; and Re–O–Re at 3.68 Å (147°), all opposed. The moments within atomic spheres, whose radii are about 0.4 of each atom's shortest bond and so grow with it, are Re ±0.06 μB.", "This is the lowest state found from 14 collinear starts. On the structure relaxed from parallel spins, rougher runs with fewer k-points give the states these energies in meV per Re, by the share of Re–Re pairs that are opposed: this order (1/3 at 3.69 Å and 2/3 at 6.39 Å), −31; 2/3 at 3.69 Å and 2/3 at 6.39 Å (0.5 μB on Re), −8.7; half at 3.69 Å and half at 6.39 Å (0.5 μB on Re), −5.8; parallel (0.3 μB on Re), 0. With each relaxed and with the full k-points, this state lies 115 meV per Re below parallel spins. The list leaves out further states, from +10.9 up.", "This order ends lower than in the list, after a relaxation that shifts atoms by up to 0.19 Å.", "Band gap (RPBE): none, as the valence and conduction bands overlap, by at least 0.15 eV. The density of states at the Fermi level, averaged over about 0.1 eV, is 0.23 per eV per atom."]}, "run_times": {"this_calculation": ["RPBE single point, 19 runs: from 4 s (22 atoms, 4×4×4 k-mesh, light settings) to 36 s (44 atoms, 32 k-points, spin-polarised, light settings) on 4 vCPUs (AMD EPYC), summing to 4.7 min.", "RPBE single point, 6 runs (44 atoms, spin-polarised): from 17 s (32 k-points, light settings) to 73 s (150 k-points) on 16 vCPUs, summing to 4.6 min.", "RPBE relaxation, 3 runs (spin-polarised): from 6 s (22 atoms, 5×5×5 k-mesh, 5 steps) to 1.9 min (44 atoms, 64 k-points, 10 steps) on 16 vCPUs (AMD EPYC), summing to 3.1 min.", "RPBE single point with band energies, 3 runs (44 atoms, 150 k-points, spin-polarised): from 85 s (bands at 66 k-points) to 2.0 min (bands at 32 k-points) on 16 vCPUs (AMD EPYC), summing to 4.9 min.", "Together these used 3.7 vCPU-hours."]}}